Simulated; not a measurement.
{"formula": "Ba3Ti3O6(BO3)2", "space_group": "P-62m", "property": "Seebeck coefficient against doping and temperature", "of": {"carriers": "holes"}, "method": {"name": "Boltzmann equation at a constant relaxation time, on HSE06's bands with spin–orbit coupling, as our own script fitted them to its levels and r²SCAN's", "program": "The DFT code and BoltzTraP2 26.3.1"}, "notes": ["BoltzTraP2 interpolated the bands from 82 k-points that symmetry leaves distinct, and misses further points near the edges by about 3 meV.", "Each mass is that of one parabolic band with as many holes and the same conductivity or Seebeck coefficient.", "The values without an axis are for grains of all orientations side by side.", "While one sign of carrier conducts, the coefficient depends on how the relaxation time changes with energy, and not on its length. The second set of values has scattering in proportion to the density of states, which in doped crystals missed measurements by more, nearly always falling short, and sometimes had the wrong sign.", "Doping only moves the Fermi level in the static crystal's bands, which is crude at 10²¹ per cm³. Phonon drag and polarons are left out, and whether the crystal can be so doped or so heated isn't calculated.", "The remaining notes are on the crystal's structure and ground state.", "The gap in r²SCAN is typically 20 to 30% too narrow, by our tests."], "caution": "Some of these results are doubtful; see the notes after them.", "structure": {"cell": {"a": 8.8, "c": 3.814}, "sites": [["Ba", "3f", 0.4041, 0, 0], ["Ti", "3g", 0.7657, 0, 0.5], ["B", "2d", "1/3", "2/3", 0.5], ["O", "3f", 0.7363, 0, 0], ["O", "3g", 0.1855, 0, 0.5], ["O", "6k", 0.1858, 0.6813, 0.5]], "relaxed_in": "r²SCAN", "starting_structure": "a measured one from the Crystallography Open Database"}, "values": {"net_doping_per_cm3": [1e+18, 1e+19, 1e+20, 1e+21], "seebeck_coefficient_microvolt_per_K": {"300 K": [751, 553, 356, 166], "600 K": [814, 615, 417, 218], "900 K": [842, 644, 445, 246]}, "seebeck_coefficient_with_scattering_by_density_of_states_microvolt_per_K": {"300 K": [705, 508, 317, 158], "600 K": [806, 607, 410, 217], "900 K": [841, 642, 444, 246]}, "seebeck_coefficient_by_axis_microvolt_per_K": {"a": {"300 K": [746, 548, 352, 167], "600 K": [806, 608, 409, 210], "900 K": [831, 632, 434, 234]}, "c": {"300 K": [753, 555, 357, 165], "600 K": [817, 618, 420, 222], "900 K": [846, 648, 449, 250]}}, "conductivity_over_relaxation_time_1e18_per_ohm_m_s": {"300 K": [0.0055, 0.055, 0.54, 5.4], "600 K": [0.0054, 0.054, 0.54, 5.5], "900 K": [0.0054, 0.054, 0.54, 5.4]}, "conductivity_over_relaxation_time_by_axis_1e18_per_ohm_m_s": {"a": {"300 K": [0.0024, 0.024, 0.24, 2.4], "600 K": [0.0023, 0.023, 0.23, 2.3], "900 K": [0.0022, 0.022, 0.22, 2.2]}, "c": {"300 K": [0.012, 0.12, 1.1, 11], "600 K": [0.012, 0.12, 1.2, 12], "900 K": [0.012, 0.12, 1.2, 12]}}, "fermi_level_below_the_valence_band_top_eV": {"300 K": [-0.16, -0.1, -0.04, 0.04], "600 K": [-0.37, -0.25, -0.13, 0.01], "900 K": [-0.59, -0.41, -0.23, -0.04]}, "conductivity_mass_in_electron_masses": {"300 K": [5.2, 5.2, 5.2, 5.2], "600 K": [5.2, 5.2, 5.2, 5.2], "900 K": [5.2, 5.2, 5.2, 5.2]}, "seebeck_mass_in_electron_masses": {"300 K": [7.3, 7.4, 7.4, 7.1], "600 K": [6.0, 6.0, 5.9, 5.6], "900 K": [5.0, 5.0, 4.9, 4.7]}, "highest_power_factor_over_relaxation_time_1e10_W_per_m_K2_s": {"300 K": 15, "600 K": 26, "900 K": 32}, "doping_at_that_power_factor_per_cm3": {"300 K": 1e+21, "600 K": 1e+21, "900 K": 1e+21}, "seebeck_coefficient_at_that_power_factor_microvolt_per_K": {"300 K": 166, "600 K": 218, "900 K": 246}, "gap_of_these_bands_eV": 3.72}, "ground_state": {"method": "r²SCAN", "program": "dft", "energy_above_hull_meV_per_atom": 14, "magnetic_order": "none"}, "notes_on_the_results": {"notes": ["The holes are so heavy that they may hop rather than move in bands, which the calculation assumes.", "The bands are r²SCAN's, corrected by a fit to HSE06's own levels at 36 k-points. Near the edges the fit misses a point that is left out of it by about 4 meV, on average.", "The bands have a gap of 3.72 eV, against a gap of 2.63 eV in r²SCAN with spin–orbit coupling.", "Within 0.3 eV of their top, the valence bands have maxima at A (one valley), at A (one valley, 0.02 eV lower), at H (2 valleys, with one spin, 0.03 eV lower) and at L (3 valleys, 0.06 eV lower). Valleys with a barrier of under 15 meV between them count as one. Where the coupling parts the spins, a valley that is named for a point may lie beside it.", "The highest power factor is sought among the dopings of 10¹⁷ to 10²¹ per cm³ that give the coefficient the carriers' own sign, and leave the Fermi level within 0.5 eV of the gap. At 300, 600 and 900 K it is still rising at one of those limits."], "on_the_method": {"known_error": "In our only tests with gaps over 1 eV in r²SCAN, on three oxides and TiCoSb, whose gaps reach 2.2 eV, it fell short of all 14 measured coefficients, typically by a third."}}, "run_times": {"this_property": ["r²SCAN+SOC single point with band energies, 5 runs (20 atoms, 54 k-points): from 26 s (bands at 9 k-points) to 66 s (bands at 76 k-points) on 16 vCPUs (AMD EPYC), summing to 3.3 min.", "Gaussian-process model of a hybrid's correction to the bands, 3 runs: 2 to 3 s each on 4 vCPUs (AMD EPYC), summing to 8 s.", "HSE06+SOC single point with band energies, 3 runs (20 atoms, 20 k-points, light settings): from 4.8 min (bands at 9 k-points) to 9.5 min (bands at 12 k-points) on 16 vCPUs (AMD EPYC), summing to 20 min.", "BoltzTraP2, band interpolation and Boltzmann transport (20 atoms, 30 bands, 82 irreducible k-points): 8 s on 4 vCPUs (AMD EPYC).", "BoltzTraP2, band interpolation and search for valleys (20 atoms, 30 bands, 82 irreducible k-points): 3 s on 4 vCPUs (AMD EPYC).", "Together these used 6.3 vCPU-hours."]}}